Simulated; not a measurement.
{"formula": "KSrPtO3", "space_group": "C2/m", "property": "electric field gradients and quadrupole couplings", "method": {"name": "r²SCAN", "program": "dft", "known_error": "In our tests on 74 crystals, none a known magnet or with a U, 83 quadrupole couplings lay typically 10% from the measured ones, but small ones can be far off, and in four salts with nearly degenerate d orbitals Fe's Mössbauer splittings were mostly 1.6 to 3 times too large."}, "notes": ["The gradients are for atoms at rest. Vzz is the tensor's principal value of largest size. A coupling is the size of eQVzz/h, for the isotope's tabulated quadrupole moment Q (Stone, IAEA, INDC(NDS)-0833, 2021). A site's number counts its element's sites in the structure's order.", "Spin–orbit coupling is left out, which can move the gradients at and beside Pt. In our tests it moved some heavy elements' by next to nothing, and Bi's in Bi₂Se₃ by over half.", "The gradients are those of the magnetic state, whose order, uneven filling of the orbitals or slight distortion can give a site a gradient or an asymmetry that the structure's symmetry forbids. Where it makes a site's atoms differ, the largest is given. An NQR line leaves out the hyperfine field of that order, which would split it.", "The remaining notes are on the crystal's structure and ground state.", "Without a U, r²SCAN can turn an insulating oxide or halide with moments into a metal.", "The magnetic orders were compared without spin–orbit coupling, which is strong on Pt, and can change which is lowest.", "r²SCAN can give a metal moments that are too large, or that the real one lacks, and can choose the wrong order."], "caution": "Some of these results are doubtful; see the notes after them.", "structure": {"cell": {"a": 13.623, "b": 3.878, "c": 7.603, "beta": 105.79}, "sites": [["K", "4i", 0.1476, 0, 0.0687], ["Sr", "4i", 0.1566, 0, 0.5839], ["Pt", "4i", 0.496, 0, 0.7266], ["O", "4i", 0.0045, 0, 0.2861], ["O", "4i", 0.3429, 0, 0.6441], ["O", "4i", 0.3525, 0, 0.2015]], "relaxed_in": "r²SCAN", "starting_structure": "a calculated one from the Alexandria database"}, "values": {"sites": {"K": {"Vzz_1e21_V_per_m2": -1.23, "asymmetry": 0.56, "Vzz_axis": "at 80° to its shortest bond (to O)", "isotope": "39K", "quadrupole_coupling_size_MHz": 1.79, "highest_NQR_line_MHz": 0.943}, "Sr": {"Vzz_1e21_V_per_m2": -2.91, "asymmetry": 0.95, "isotope": "87Sr", "quadrupole_coupling_size_MHz": 21.5, "highest_NQR_line_MHz": 3.3}, "Pt": {"Vzz_1e21_V_per_m2": null}, "O1": {"Vzz_1e21_V_per_m2": 13.2, "asymmetry": 0.39, "isotope": "17O", "quadrupole_coupling_size_MHz": 8.19, "highest_NQR_line_MHz": 2.39}, "O2": {"Vzz_1e21_V_per_m2": 9.12, "asymmetry": 0.37, "isotope": "17O", "quadrupole_coupling_size_MHz": 5.64, "highest_NQR_line_MHz": 1.65}, "O3": {"Vzz_1e21_V_per_m2": 10.4, "asymmetry": 0.33, "isotope": "17O", "quadrupole_coupling_size_MHz": 6.44, "highest_NQR_line_MHz": 1.89}}}, "ground_state": {"method": "r²SCAN", "program": "dft", "energy_above_hull_meV_per_atom": 60, "magnetic_order": "antiferromagnetic", "kind_of_order_is_decided_in_this_method": false}, "notes_on_the_results": {"notes": ["In 10²¹ V/m², Vzz comes out as −17.8 (asymmetry 0.59) at Pt. That isn't given as a value, since it's what is left of large parts that cancel, on which our codes have disagreed.", "At Sr, O1, O2 and O3, a coarser mesh of k-points may change the gradient by up to a quarter, or by 0.04 × 10²¹ V/m² where it is small.", "Where the asymmetry is near 1, Vzz's sign and axis say little.", "The remaining notes are on the crystal's structure and ground state.", "The magnetic order is undecided, since the lowest states are too close to rank with confidence.", "Spin–orbit coupling takes the ground state's largest spin moment from 0.38 to 0.23 μB."]}, "run_times": {"this_property": ["r²SCAN single point with electric field gradients, 2 runs (24 atoms, spin-polarised): 70 s (300 k-points) and 1.8 min (540 k-points) on 16 vCPUs (Intel Xeon)."]}}